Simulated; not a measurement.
{"formula": "C16H13NO3S", "space_group": "P-1", "property": "effective masses", "method": {"name": "r²SCAN+rVV10 without spin–orbit coupling or phonons, as the bare bands' conductivity masses, averaged over each edge's carriers at 300 K", "program": "The DFT code and BoltzTraP2 26.3.1"}, "notes": ["A carrier's mass is the harmonic mean over directions.", "The distance to the next band is the least at one k-point, among the states within 0.1 eV of the edge.", "A density-of-states mass gives the effective density of states at 300 K, and can lie under the conductivity mass where a band isn't parabolic.", "Coordinates of k are in the reciprocal axes of the conventional cell.", "The remaining notes are on the crystal's structure and ground state.", "In a crystal of molecules, the gap in r²SCAN+rVV10 was typically 35 to 45% narrower than by G₀W₀ in our tests."], "structure": {"cell": {"a": 8.799, "b": 9.172, "c": 9.241, "alpha": 67.02, "beta": 78.45, "gamma": 73.86}, "sites": [["C", "2i", 0.0433, 0.4392, 0.2014], ["C", "2i", 0.0445, 0.6692, 0.2837], ["C", "2i", 0.1038, 0.2834, 0.1999], ["C", "2i", 0.1179, 0.5049, 0.2739], ["C", "2i", 0.187, 0.9676, 0.6604], ["C", "2i", 0.2179, 0.9197, 0.8181], ["C", "2i", 0.2236, 0.8552, 0.5882], ["C", "2i", 0.2418, 0.1919, 0.2721], ["C", "2i", 0.2601, 0.4135, 0.3387], ["C", "2i", 0.2786, 0.7596, 0.9021], ["C", "2i", 0.288, 0.6887, 0.669], ["C", "2i", 0.3118, 0.6414, 0.831], ["C", "2i", 0.3223, 0.2561, 0.34], ["C", "2i", 0.367, 0.4743, 0.914], ["C", "2i", 0.3733, 0.4271, 0.6761], ["C", "2i", 0.3977, 0.3666, 0.8371], ["H", "2i", 0.0444, 0.7643, 0.1665], ["H", "2i", 0.0648, 0.4889, 0.853], ["H", "2i", 0.0795, 0.3255, 0.6655], ["H", "2i", 0.0448, 0.232, 0.1452], ["H", "2i", 0.1084, 0.6965, 0.3562], ["H", "2i", 0.1332, 0.0923, 0.5957], ["H", "2i", 0.1933, 1.0096, 0.8733], ["H", "2i", 0.3013, 0.7223, 0.0239], ["H", "2i", 0.32, 0.4672, 0.3902], ["H", "2i", 0.3832, 0.4338, 0.038], ["H", "2i", 0.4001, 0.3422, 0.6145], ["H", "2i", 0.4297, 0.1829, 0.3949], ["H", "2i", 0.44, 0.2373, 0.8966], ["O", "2i", 0.1873, 0.9, 0.4343], ["O", "2i", 0.2657, 0.9676, 0.1561], ["O", "2i", 0.4652, 0.9277, 0.3335], ["N", "2i", 0.3198, 0.5814, 0.5936], ["S", "2i", 0.3066, 0.9884, 0.288]], "relaxed_in": "r²SCAN+rVV10", "starting_structure": "a measured one from the Crystallography Open Database"}, "values": {"electron_mass_mₑ": 14, "electron_masses_by_direction_mₑ": {"at 18° from c": 6.8, "at 21° from [1−11]": 25, "at 17° from [11−1]": 39}, "electron_density_of_states_mass_mₑ": 11, "effective_density_of_conduction_states_at_300_K_per_cm3": 9.5e+20, "conduction_bottom_at": "zone-boundary point k = (0.5, 0, 0.5)", "distance_to_the_next_conduction_band_eV": 0.0, "hole_mass_mₑ": 4.4, "hole_masses_by_direction_mₑ": {"at 6° from [1−11]": 2.6, "at 20° from [1−1−1]": 4.9, "at 17° from [110]": 9.5}, "hole_density_of_states_mass_mₑ": 3.8, "effective_density_of_valence_states_at_300_K_per_cm3": 1.9e+20, "valence_top_at": "zone-boundary point k = (0.5, 0, 0.5)", "distance_to_the_next_valence_band_eV": 0.11}, "ground_state": {"method": "r²SCAN+rVV10", "program": "dft", "energy_above_hull_meV_per_atom": 230, "magnetic_order": "none"}, "notes_on_the_results": {"on_the_method": {"known_error": "We have no test on crystals of molecules or on bands as narrow as its electrons' and holes', whose masses depend strongly on the functional, and whose real carriers often hop as small polarons."}}, "run_times": {"this_property": ["r²SCAN+rVV10 single point with band energies, 6 runs (68 atoms, 18 k-points): from 15 s (bands at 1 k-point) to 1.7 min (bands at 320 k-points) on 16 vCPUs (Intel Xeon), summing to 6.2 min.", "BoltzTraP2, band interpolation and Boltzmann transport (68 atoms, 6 bands, 374 irreducible k-points): 8 s on 4 vCPUs (Intel Xeon).", "Together these used 1.7 vCPU-hours."]}}